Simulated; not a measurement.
{"formula": "CsTmS2", "space_group": "P6_3/mmc", "property": "refractive index and optical absorption", "method": {"name": "r²SCAN+rVV10 by independent particles, moved to HSE06's gap, without excitons, local fields, phonons or spin–orbit coupling", "program": "our DFT code"}, "notes": ["The 4f electrons of Tm are held in the core, so every transition from or to them is missing, and the real crystal can absorb light below these onsets.", "The onsets share the error of HSE06's gap. In our tests on six semiconductors with 4f electrons in the core, HSE06's gap was narrower than the measured one, mostly an edge of absorption, by 0.35 eV on average and by up to 0.6.", "The remaining notes are on the crystal's structure and ground state.", "Tm is calculated as trivalent, with its 4f electrons held in the core, so their moment and levels are left out. Its PAW file is pslibrary's, regenerated with an added f projector that was set by agreement with VASP.", "Tm's empty 4f level may really lie below the conduction band, and narrow the gap.", "The gap in r²SCAN+rVV10 is usually too narrow, unless a real 4f level lies inside it."], "structure": {"cell": {"a": 3.995, "c": 15.97}, "sites": [["Cs", "2c", "1/3", "2/3", 0.25], ["Tm", "2a", 0, 0, 0], ["S", "4f", "1/3", "2/3", 0.5905]], "relaxed_in": "r²SCAN+rVV10", "starting_structure": "a calculated one from the Materials Project"}, "values": {"refractive_index_at_long_wavelengths": 2.18, "electronic_permittivity": 4.73, "refractive_index_at_589_nm": 2.27, "refractive_index_at_589_nm_by_polarisation": {"across c": 2.28, "along c": 2.23}, "birefringence_at_long_wavelengths": 0.041, "birefringence_at_589_nm": 0.05, "abbe_number": 17, "onset_of_direct_absorption_at_1_per_μm_eV": 3.85, "onset_above_band_gap_eV": 0.78, "onset_of_direct_absorption_at_10_per_μm_eV": 3.99, "direct_absorption_at_589_nm_per_μm": 0, "efficiency_of_an_ideal_solar_cell_0.5_μm_thick_by_direct_absorption_percent": 0.1}, "ground_state": {"method": "r²SCAN+rVV10", "program": "our DFT code", "energy_above_hull_meV_per_atom": 0, "magnetic_order_without_4f_moments": "none"}, "notes_on_the_results": {"notes": ["Every transition is moved up by 0.65 eV, which makes the least direct gap 3.85 eV, as in HSE06. The band gap in HSE06 is 3.08 eV, and without phonons nothing is absorbed between the two.", "The transition across r²SCAN+rVV10's least direct gap, at M, is allowed: its Kane energy 2|p|²/m is 2.68 eV, as a mean over polarisations (2.3 across c and 3.4 along c). That is summed over the 2 transitions within about 0.03 eV of the lowest.", "Up to 11 eV, the mean ε₂, smoothed, has peaks of 5.1 at 5.0 eV, 8.1 at 7.3 eV and 7.6 at 8.3 eV.", "Sunlight (AM1.5G) offers 1.5 mA/cm² above the band gap of 3.08 eV, of which a film 500 nm thick on a mirror, with no reflection at its front, absorbs 0.0 by direct transitions. With only the radiative loss of a perfect absorber with that gap, a film's efficiency would be 0.1%. With so indirect a gap a real film also absorbs with a phonon's help, as silicon does, and could be far more efficient."], "on_the_method": {"known_error": "We have no test with 4f electrons held in the core, and in our tests on 54 other crystals with direct gaps over 1.2 eV, it missed the refractive index measured below the gap by 3% on average."}}, "run_times": {"this_property": ["Our DFT code, HSE06 single point (8 atoms, 72 k-points): 19 s on 16 vCPUs (AMD EPYC).", "Our DFT code, r²SCAN+rVV10 single point with independent-particle optics, 2 runs (8 atoms, 98 k-points): 13 s (1 k-point for the optics, 28 empty bands) and 2.2 min (50 empty bands) on 4 vCPUs (AMD EPYC).", "Together these used 15 vCPU-minutes."]}}